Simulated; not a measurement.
{"formula": "NdBi2O4I", "space_group": "P4/mmm", "property": "Seebeck coefficient against doping and temperature", "of": {"carriers": "holes"}, "method": {"name": "Boltzmann equation at a constant relaxation time, on HSE06's bands without spin–orbit coupling, as our own script fitted them to its levels and r²SCAN's", "program": "Our DFT code and BoltzTraP2 26.3.1", "known_error": "In our only tests with gaps over 1 eV in r²SCAN, on three oxides and TiCoSb, whose gaps reach 2.2 eV, it fell short of all 14 measured coefficients, typically by a third. Those tests were with spin–orbit coupling."}, "notes": ["BoltzTraP2 interpolated the bands from 252 k-points that symmetry leaves distinct, and misses further points near the edges by about 1 meV.", "Each mass is that of one parabolic band with as many holes and the same conductivity or Seebeck coefficient.", "While one sign of carrier conducts, the coefficient depends on how the relaxation time changes with energy, and not on its length. The second set of values has scattering in proportion to the density of states, which in doped crystals missed measurements by more, nearly always falling short, and sometimes had the wrong sign.", "Doping only moves the Fermi level in the static crystal's bands, which is crude at 10²¹ per cm³. Phonon drag and polarons are left out, and whether the crystal can be so doped or so heated isn't calculated.", "The remaining notes are on the crystal's structure and ground state.", "Nd is calculated as trivalent, with its 4f electrons held in the core, so their moment and levels are left out. Its PAW file is pslibrary's, regenerated with an added f projector that was set by agreement with VASP.", "The gap in r²SCAN is typically 20 to 30% too narrow, by our tests.", "With spin–orbit coupling a gap in r²SCAN is usually too narrow, so it needn't be nearer the real one than the gap without.", "The ground state's values with spin–orbit coupling are our DFT code's without it, plus the changes that VASP finds in r²SCAN, since our DFT code can't add it with our PAW files that hold 4f electrons in the core."], "caution": "Some of these results are doubtful; see the notes after them.", "values": {"net_doping_per_cm3": [1e+18, 1e+19, 1e+20, 1e+21], "seebeck_coefficient_microvolt_per_K": {"300 K": [606, 407, 211, 55], "600 K": [680, 481, 285, 113], "900 K": [734, 536, 339, 159]}, "seebeck_coefficient_with_scattering_by_density_of_states_microvolt_per_K": {"300 K": [582, 384, 188, 26], "600 K": [644, 446, 248, 70], "900 K": [689, 491, 294, 112]}, "seebeck_coefficient_by_axis_microvolt_per_K": {"a": {"300 K": [606, 407, 210, 53], "600 K": [677, 479, 282, 108], "900 K": [729, 530, 334, 153]}, "c": {"300 K": [735, 547, 419, 235], "600 K": [946, 747, 544, 292], "900 K": [924, 726, 524, 294]}}, "conductivity_over_relaxation_time_1e18_per_ohm_m_s": {"300 K": [0.037, 0.37, 3.6, 27], "600 K": [0.031, 0.31, 3.0, 25], "900 K": [0.027, 0.27, 2.6, 23]}, "conductivity_over_relaxation_time_by_axis_1e18_per_ohm_m_s": {"a": {"300 K": [0.055, 0.55, 5.3, 39], "600 K": [0.046, 0.45, 4.5, 36], "900 K": [0.039, 0.39, 3.8, 33]}, "c": {"300 K": [0.00013, 0.0013, 0.012, 0.8], "600 K": [0.00081, 0.0082, 0.09, 2.0], "900 K": [0.0021, 0.021, 0.22, 3.3]}}, "fermi_level_below_the_valence_band_top_eV": {"300 K": [-0.13, -0.07, 0.0, 0.13], "600 K": [-0.3, -0.18, -0.06, 0.11], "900 K": [-0.5, -0.32, -0.14, 0.08]}, "conductivity_mass_in_electron_masses": {"300 K": [0.77, 0.77, 0.79, 1.1], "600 K": [0.92, 0.92, 0.94, 1.1], "900 K": [1.1, 1.1, 1.1, 1.2]}, "seebeck_mass_in_electron_masses": {"300 K": [2.4, 2.4, 2.3, 1.8], "600 K": [2.1, 2.1, 2.1, 2.1], "900 K": [2.1, 2.1, 2.1, 2.2]}, "highest_power_factor_over_relaxation_time_1e10_W_per_m_K2_s": {"300 K": 16, "600 K": 34, "900 K": 59}, "doping_at_that_power_factor_per_cm3": {"300 K": 2e+20, "600 K": 5e+20, "900 K": 1e+21}, "seebeck_coefficient_at_that_power_factor_microvolt_per_K": {"300 K": 172, "600 K": 162, "900 K": 159}}, "structure": {"cell": {"a": 3.978, "c": 9.744}, "sites": [["Nd", "1a", 0, 0, 0], ["Bi", "2h", 0.5, 0.5, 0.2587], ["O", "4i", 0, 0.5, 0.1499], ["I", "1b", 0, 0, 0.5]], "relaxed_in": "r²SCAN", "starting_structure": "a measured one from the Crystallography Open Database"}, "ground_state": {"method": "r²SCAN", "program": "our DFT code", "energy_above_hull_meV_per_atom": 0, "magnetic_order_without_4f_moments": "none"}, "notes_on_the_results": {"notes": ["The bands are r²SCAN's, corrected by a fit to HSE06's own levels at 58 k-points. Near the edges the fit misses a point that is left out of it by about 2 meV, on average.", "The bands have a gap of 2.05 eV, against a gap of 1.64 eV in r²SCAN. The 4f electrons of Nd are held in the core. That leaves out their moments, which would scatter the carriers, and their levels, which may lie in the gap and trap them.", "Within 0.3 eV of their top, the valence bands have maxima at X (2 valleys) and at R (2 valleys, 0.26 eV lower). Valleys with a barrier of under 15 meV between them count as one.", "These bands leave out spin–orbit coupling, which our DFT code can't give with the PAW files that we made to hold 4f in the core. It would change the coefficient wherever it splits or moves a band's edge. In VASP's r²SCAN, the bands have a gap of 1.29 eV with it, and a gap of 1.63 eV without.", "The values without an axis are for grains of all orientations side by side. It can conduct under 5% as well along c as it does at best, so the coefficient there is of little use.", "The highest power factor is sought among the dopings of 10¹⁷ to 10²¹ per cm³ that give the coefficient the carriers' own sign, and leave the Fermi level within 0.5 eV of the gap. At 900 K it is still rising at one of those limits.", "The remaining notes are on the crystal's structure and ground state.", "The ground state's band edges weren't searched for again with spin–orbit coupling, so its gap with that may be too wide."]}, "run_times": {"this_property": ["Our DFT code, r²SCAN single point with band energies, 7 runs (8 atoms, 64 k-points): from 4 s (bands at 6 k-points) to 12 s (bands at 122 k-points) on 4 vCPUs, summing to 51 s.", "Gaussian-process model of a hybrid's correction to the bands, 3 runs: 1 to 2 s each on 4 vCPUs (Intel Xeon), summing to 4 s.", "Our DFT code, HSE06 single point with band energies, 2 runs (8 atoms, 36 k-points, light settings): 85 s (bands at 20 k-points) and 2.1 min (bands at 28 k-points) on 16 vCPUs (AMD EPYC).", "BoltzTraP2, band interpolation and Boltzmann transport (8 atoms, 4 bands, 252 irreducible k-points): 11 s on 4 vCPUs (Intel Xeon).", "BoltzTraP2, band interpolation and search for valleys (8 atoms, 4 bands, 252 irreducible k-points): 9 s on 4 vCPUs (Intel Xeon).", "Together these used 62 vCPU-minutes."]}}